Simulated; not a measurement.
{"formula": "K4Hf5O12", "space_group": "P-3m1", "property": "Bader charges", "method": {"name": "r²SCAN, with Bader's analysis of the density", "program": "our DFT code", "known_error": "In our tests on over 100 crystals, our DFT code's and VASP's mean charges of an element differed by 0.01 e in the median, and by about 0.3 e at most, in perchlorates, where our DFT code's match a calculation with all the electrons."}, "notes": ["Sites are numbered by element in the order of the structure's list, and are given only where an element's atoms differ by 0.05 e or more.", "A Bader charge is not an oxidation state: in a salt it's usually smaller, and in an alloy it also counts how the atoms share the space.", "Our own script averages the atoms' charges, and gives any maximum of the density on a bond between two like atoms of a non-metal or metalloid to those atoms.", "The values leave out spin–orbit coupling.", "The remaining notes are on the crystal's structure and ground state.", "The gap in r²SCAN is typically 20 to 30% too narrow, by our tests."], "values": {"mean_charges_e": {"K": 0.83, "Hf": 2.65, "O": -1.38}, "charges_of_unlike_sites_e": {"Hf1": 2.73, "Hf2": 2.63, "Hf3": 2.64}, "mean_basin_volumes_Å3": {"K": 17.7, "Hf": 10.5, "O": 14.8}}, "structure": {"cell": {"a": 5.786, "c": 10.372}, "sites": [["K", "2c", 0, 0, 0.3221], ["K", "2d", "1/3", "2/3", 0.1126], ["Hf", "1a", 0, 0, 0], ["Hf", "2d", "1/3", "2/3", 0.4762], ["Hf", "2d", "1/3", "2/3", 0.7835], ["O", "6i", 0.1651, 0.8349, 0.8787], ["O", "6i", 0.4904, 0.5096, 0.6227]], "relaxed_in": "r²SCAN", "starting_structure": "a calculated one from the Materials Project"}, "ground_state": {"method": "r²SCAN", "program": "our DFT code", "energy_above_hull_meV_per_atom": 0, "magnetic_order": "none"}, "run_times": {"this_property": ["Our DFT code, r²SCAN single point with Bader charges (21 atoms, 196 k-points): 46 s on 4 vCPUs (Intel Xeon)."]}}